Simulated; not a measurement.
{"formula": "CaMg5Ag6", "space_group": "Immm", "property": "plasma frequency and Fermi velocity", "method": {"name": "r²SCAN", "program": "The DFT code and BoltzTraP2 26.3.1", "known_error": "In our tests on 28 metals, its plasma frequencies missed the measured ones by 13% in the median and were mostly too high, most of all in the magnets Fe and FeSn, at 1.7 and 2.6 times the measured."}, "notes": ["BoltzTraP2 interpolated the bands from 2800 irreducible k-points. The sums over the Fermi surface are at 300 K, without spin–orbit coupling. The plasma frequency is Drude's, unscreened. All electrons are taken to have one mean free path λ, which isn't calculated. Correlations that make electrons heavier are left out."], "values": {"plasma_frequency_eV": 6.14, "rms_fermi_velocity_1e5_m_per_s": 9.56, "resistivity_times_mean_free_path_1e-16_ohm_m2": 13.2, "lowest_plasma_frequency_eV": 5.63, "highest_plasma_frequency_eV": 6.39, "resistivity_times_mean_free_path_along_best_axis_1e-16_ohm_m2": 12.2, "resistivity_times_mean_free_path_along_worst_axis_1e-16_ohm_m2": 15.3}, "structure": {"cell": {"a": 4.774, "b": 6.792, "c": 14.232}, "sites": [["Ca", "2a", 0, 0, 0], ["Mg", "2d", 0.5, 0, 0.5], ["Mg", "4i", 0, 0, 0.3319], ["Mg", "4j", 0.5, 0, 0.1629], ["Ag", "4h", 0, 0.2273, 0.5], ["Ag", "8l", 0, 0.2621, 0.1741]], "relaxed_in": "r²SCAN", "starting_structure": "a calculated one from the Alexandria database"}, "ground_state": {"method": "r²SCAN", "program": "dft", "energy_above_hull_meV_per_atom": 35, "magnetic_order": "none"}, "notes_on_the_results": {"notes": ["The plasma frequency is 6.39 eV along a, 6.36 along b and 5.63 along c, with a root mean square of 6.14. On their own k-mesh, these sums have 0.30 states per eV and atom at the Fermi level.", "The resistivity times λ is 12.2 × 10⁻¹⁶ Ω m² along a, 12.4 along b and 15.3 along c, with a harmonic mean of 13.2."]}, "run_times": {"this_property": ["r²SCAN single point with band energies, 12 runs (12 atoms, 192 k-points): from 12 s (bands at 65 k-points) to 45 s (bands at 933 k-points) on 16 vCPUs (AMD EPYC), summing to 5.2 min.", "BoltzTraP2, band interpolation and Boltzmann transport, 5 runs (12 atoms, 8 bands): from 10 s (65 irreducible k-points) to 51 s (2,800 irreducible k-points) on 4 vCPUs (Intel Xeon), summing to 1.9 min.", "Together these used 90 vCPU-minutes."]}}